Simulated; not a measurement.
{"formula": "AuICl6", "space_group": "P-1", "property": "refractive index and optical absorption", "method": {"name": "r²SCAN+rVV10 by independent particles, moved to HSE06's gap, without excitons, local fields, phonons or spin–orbit coupling", "program": "dft", "known_error": "In our tests on 54 crystals with direct gaps over 1.2 eV, it missed the refractive index measured below the gap by 3% on average, while Abbe numbers were about a quarter too high, and absorption near the edge was often only half the measured."}, "notes": ["Local fields would lower the index and the absorption most for light polarised perpendicular to its chains. If p, d or f levels of Au and I form a band edge, spin–orbit coupling mixes them, which can brighten a weak or forbidden transition, though not one that parity forbids, and can shrink the spread between polarisations.", "The onsets share the error of HSE06's gap. In our one test on a compound with trivalent Cu, Ag or Au, the mixed-valent AgO, HSE06's gap was a few tenths of an eV narrower than the measured one, though it often overstates other metals' gaps between d levels.", "Coordinates of k are in the reciprocal axes of the conventional cell."], "caution": "Some of these results are doubtful; see the notes after them.", "values": {"refractive_index_at_long_wavelengths": 2.38, "electronic_permittivity": 5.66, "refractive_index_at_589_nm": 2.92, "refractive_index_at_589_nm_by_polarisation": {"at 36° from b": 2.36, "at 6° from a": 2.72, "at 45° from c": 3.55}, "birefringence_at_long_wavelengths": 0.538, "birefringence_at_589_nm": 1.184, "abbe_number": null, "onset_of_direct_absorption_at_1_per_μm_eV": 1.88, "onset_above_band_gap_eV": 0.27, "onset_of_direct_absorption_at_10_per_μm_eV": 2.21, "direct_absorption_at_589_nm_per_μm": 5.4, "efficiency_of_an_ideal_solar_cell_0.5_μm_thick_by_direct_absorption_percent": 20.5}, "structure": {"cell": {"a": 5.56, "b": 6.288, "c": 7.583, "alpha": 90.09, "beta": 110.85, "gamma": 114.86}, "sites": [["Au", "1a", 0, 0, 0], ["I", "1h", 0.5, 0.5, 0.5], ["Cl", "2i", 0.0687, 0.3394, 0.1714], ["Cl", "2i", 0.1565, 0.3068, 0.6551], ["Cl", "2i", 0.4114, 1.0002, 0.2177]], "relaxed_in": "r²SCAN+rVV10", "starting_structure": "a calculated one from the Alexandria database"}, "ground_state": {"method": "r²SCAN+rVV10", "program": "dft", "energy_above_hull_meV_per_atom": 44, "magnetic_order": "none"}, "notes_on_the_results": {"notes": ["Every transition is moved up by 0.80 eV, which makes the least direct gap 1.88 eV, as in HSE06. The band gap in HSE06 is 1.61 eV, and without phonons nothing is absorbed between the two.", "The transition across r²SCAN+rVV10's least direct gap, at a point near k = (−0.36, 0.36, 0.59), is weak: its Kane energy 2|p|²/m is 0.06 eV, as a mean over polarisations. The first transition at that point whose mean Kane energy is 1 eV or more lies 2.97 eV higher.", "Some polarisation reaches 1 per μm at 1.88 eV, and at 2.28 eV all of them do, a spread of 0.40 eV. The first polarisation lies at 38° from b and the last at 42° from c, 87° apart.", "Up to 9 eV, the mean ε₂, smoothed by 0.1 eV, has peaks of 3.2 at 2.3 eV, 3.6 at 2.8 eV, 13 at 4.8 eV and 2.7 at 5.8 eV.", "Light of 589 nm lies above the direct gap, so the index there is the real part of a complex one, which we haven't tested and which can change fast with the wavelength. The mean index doesn't rise from 656 nm to 486, where it is 2.81 and 2.64, so it has no Abbe number.", "Sunlight (AM1.5G) offers 25.2 mA/cm² above the band gap of 1.61 eV, of which a film 500 nm thick on a mirror, with no reflection at its front, absorbs 17.1 by direct transitions. With only the radiative loss of a perfect absorber with that gap, a film's efficiency would be 20.5%.", "Spin–orbit coupling, which is left out, widens the least direct gap by 0.05 eV, and may move the onsets by as much.", "In hindsight, the test on AgO probably shows no error of HSE06's.", "The remaining notes are on the crystal's structure and ground state.", "In our tests on compounds of Rh, Ir, Pd, Pt or Au with oxygen or a halogen, so narrow a gap in r²SCAN+rVV10 was typically 45 to 65% narrower than HSE06's, which may itself be too wide."]}, "run_times": {"this_property": ["HSE06 single point with band energies (8 atoms, 80 k-points, bands at 5 k-points): 28 s on 16 vCPUs (Intel Xeon).", "r²SCAN+rVV10 single point with independent-particle optics (8 atoms, 168 k-points, 84-point k-mesh for the optics, 79 bands, k·p interpolation between the k-points): 28 s on 16 vCPUs (Intel Xeon).", "r²SCAN+rVV10 single point with independent-particle optics (8 atoms, 168 k-points, 1 k-point for the optics, 13 empty bands): 20 s on 16 vCPUs (Intel Xeon).", "Together these used 20 vCPU-minutes."]}}